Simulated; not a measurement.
{"property": "XPS core-level shifts at a defect", "host": "bixbyite In₂O₃", "formula": "In2O3", "space_group": "Ia-3", "defect": "C on a site of O next to an interstitial H", "symbol": "C_O–H_i(+1)", "charge": 1, "series": ["Core-level shifts of the host's atoms around a guest on a site of O next to an interstitial H in bixbyite In₂O₃"], "method": "Every value is calculated by DFT, and not measured, in the plane-wave PAW program VASP 6.6.1. The cell has 160 sites, on a lattice from r²SCAN in our DFT code, with one mean-value k-point, a cutoff of 410 eV and the PAW files C, H, In_d and O. The start is the lowest state of this charge in an earlier search of many sites, shapes and spins, in r²SCAN and HSE06. Its relaxation is in the meta-GGA r²SCAN, as a closed shell. That state's bonds, charges and core levels are used to choose at most three atoms, within 5.5 Å of the defect. On that structure, r²SCAN, the screened hybrid HSE06 and the GGA PBEsol give each one's binding energy as the difference of two total energies (ΔSCF), without and with a whole core hole. Its electron leaves the cell, the valence electrons relax, and the atoms and the other core electrons are held. The hole has no spin, and there is no spin–orbit coupling. Such an energy holds a constant of the PAW file, so only its shift is given, from a reference in the same supercell. Our own code aligns each cell with the perfect one by its far atoms' core levels, and takes out the potential of a charged defect's images, as Kumagai and Oba's point charges (Phys. Rev. B 89, 195205) in the crystal's calculated static permittivity. Bader charges are from critic2, with the smooth valence density summed in the whole density's basins, so they can differ from all-electron ones. The warm-ups start from neutral atoms' density, which in a charged cell draws a harmless warning from VASP's mixer (BRMIX).", "definitions": "A positive shift is to a higher binding energy. It's that between two peaks of one sample, with one Fermi level, in the limit of few defects. A defect that moves the Fermi level also moves all the peaks together, which isn't counted. A charged defect's own potential is counted, with no screening by free carriers or by a nearby defect of the other sign. The initial-state part is from the Kohn–Sham core level in the ground state, and the screening part is the rest, which is negative where the electrons screen the hole better than at the reference. The final state is the one that an SCF with a closed shell reached, and there are no satellites, widths or intensities. Few atoms lie beside a dilute defect, so a shift doesn't show that its peak could be seen. A small v is a vacancy.", "lab_check": "This method missed its lab check, whose mark was a mean miss of 25%. On 36 shifts of a host's atom with one or two known bonds changed, r²SCAN's mean miss was 0.63 eV, or 56% of the measured shifts' mean size (59% in HSE06 and 52% in PBEsol). Of the 34 that were measured at 0.3 eV or more, it gave 33 the right sign and 1 almost no shift, but it gave the smaller shift of Si–H in silicon the wrong sign. All are lines of O, C, Si, Ge or As, so no metal's line was checked, and none was measured at a lone defect in a bulk crystal. They are of the same bond at a surface, at an interface or in a film, where its strain, screening and charge differ. Our shift was too large in 13 of the 14 where our defect was charged (mostly O–H), and too small in 15 of the 22 where it was neutral. On 6 shifts between two forms of a guest, mostly in heavily doped or implanted samples, r²SCAN's mean miss was 2.55 eV (89%), with every sign right. Most of that miss is from two shifts in SiO₂ between forms of opposite charge, which it made about 2.5 times too large.", "known_error": "In our tests in r²SCAN, a cell about twice as large moved 35 shifts at 16 charged defects by a mean 0.02 eV (1.5% of their mean size) and at most 0.08, and 12 shifts at 6 neutral ones by a mean 0.04 eV (6%) and at most 0.15, at a deep defect in silicon. A cutoff of 600 eV with harder PAW files for the light elements moved 20 shifts by a mean 0.01 eV (0.7%). Like atoms' core levels in the perfect cells differ by up to 0.04 eV, and mostly by under 0.01, so a shift of under 0.1 eV means little. Searching 61 defects again, with three times the random moves, found a lower state at 7 of their 183 stable charges (4%).", "notes": ["H has no core level."], "lines": [{"line": "C 1s", "atom": "C2", "which": "the defect's own C", "neighbours_in_r²SCAN": "1 H at 1.11 Å, 1 O at 1.50 Å and 2 In at 2.09 to 2.31 Å", "Bader_charge_in_r²SCAN_e": -0.25, "against": "the line of C_O(+2) in the same crystal", "no_value": {"r²SCAN": "Its reference gave no value. With the core hole, the electrons didn't pass our tests of convergence."}}, {"line": "In 3d", "atom": "In6", "which": "the In whose bonds the defect changes most, or one of several such, which is on or near a site of its own, 2.1 Å from the nearest part of the defect", "neighbours_in_r²SCAN": "1 C at 2.09 Å and 5 O at 2.11 to 2.57 Å", "Bader_charge_in_r²SCAN_e": 1.69, "against": "the line of In on the same kind of site in the perfect crystal", "shift_eV": {"r²SCAN": 0.02, "HSE06": 0.01, "PBEsol": 0.05}, "shift_from_the_mean_line_of_all_its_sites_eV": {"r²SCAN": 0.03, "HSE06": 0.03, "PBEsol": 0.06}, "agreement_between_methods": "The three methods agree that it's within 0.1 eV of zero. They span 0.04 eV.", "parts_in_r²SCAN_eV": {"initial_state": 0.28, "screening": -0.26}, "alignment_and_images_included_in_r²SCAN_eV": 0.3, "reference_sites_in_r²SCAN": [{"share": 0.25, "neighbours": "6 O at 2.18 Å", "Bader_charge_e": 1.94, "shift_from_the_mean_eV": -0.04}, {"is_this_atom's": true, "share": 0.75, "neighbours": "6 O at 2.13 to 2.23 Å", "Bader_charge_e": 1.93, "shift_from_the_mean_eV": 0.01}]}, {"line": "O 1s", "atom": "O3", "which": "the O whose bonds the defect changes most, or one of several such, which is on or near a site of its own, 1.5 Å from the nearest part of the defect", "neighbours_in_r²SCAN": "1 C at 1.50 Å and 2 In at 2.19 to 2.21 Å", "Bader_charge_in_r²SCAN_e": -1.18, "against": "the line of O in the perfect crystal", "shift_eV": {"r²SCAN": 1.3, "HSE06": 1.29, "PBEsol": 1.29}, "agreement_between_methods": "The three methods agree on the sign. They span 0.01 eV, or 1% of their mean size.", "parts_in_r²SCAN_eV": {"initial_state": 1.12, "screening": 0.18}, "alignment_and_images_included_in_r²SCAN_eV": 0.3, "reference_sites_in_r²SCAN": [{"neighbours": "4 In at 2.13 to 2.23 Å", "Bader_charge_e": -1.29}]}], "structure_in_r²SCAN": {"shape": "One H lies between the sites, with 1 C at 1.11 Å, 1 O at 2.06 Å and 2 In at 2.07 to 2.41 Å. One C lies between the sites, with 1 H at 1.11 Å, 1 O at 1.50 Å and 2 In at 2.09 to 2.31 Å. A 4-fold site of O is empty, 1.30 Å from the H and 1.08 Å from the C. Those two atoms are 1.11 Å apart.", "largest_force_eV_per_Å": 0.04, "triplet_above_the_closed_shell_at_this_structure_and_k_point_eV": 1.16, "nearest_and_most_shifted_atoms": {"columns": "atom, x, y and z (Å from the defect's middle), Bader charge (e), and initial-state shift (eV; C 1s, In 3d and O 1s) from its own site in the perfect crystal, or for one of the defect's own atoms from its reference", "rows": ["H1 0.590 -0.050 -0.409 -0.14 –", "C2 0.089 -0.052 0.580 -0.25 -3.47", "O3 1.215 -0.283 1.545 -1.18 +1.12", "In4 -1.901 -1.184 0.871 +1.80 +0.29", "In5 0.180 -1.463 -1.860 +1.87 +0.58", "In6 0.332 2.013 0.804 +1.69 +0.28", "In7 -2.184 1.383 -1.458 +1.87 +0.70", "O8 1.687 -2.336 -0.664 -1.28 +0.25", "O9 -1.074 0.137 -2.747 -1.27 +0.71", "O10 -3.292 -0.235 -0.597 -1.27 +0.49", "O11 1.648 -0.307 -2.866 -1.28 +0.35", "O12 -1.079 -2.693 -0.569 -1.28 +0.33", "O13 -0.860 2.941 -0.714 -1.28 +0.67", "O14 2.013 2.515 -0.546 -1.28 +0.31", "In15 2.989 -1.351 0.786 +1.94 +0.35", "O16 -0.727 -2.378 2.305 -1.28 +0.08", "O17 1.629 2.834 2.258 -1.27 +0.77", "In18 2.995 1.332 3.016 +1.90 +0.64", "O19 4.208 -0.266 2.222 -1.28 +0.54"]}, "references": {"C_O(+2)": "One C lies between the sites, with 2 O at 1.28 to 1.31 Å and 2 In at 2.21 to 2.59 Å. A 4-fold site of O is empty, 2.30 Å from the C. Of the host's other atoms, these have drawn apart: In–O from 2.23 to 3.11 Å and O–In from 2.18 to 2.90 Å."}, "primitive_cell_Å": ["5.0785 5.0785 5.0785", "5.0785 -5.0785 -5.0785", "-5.0785 5.0785 -5.0785"], "supercell_matrix": [[-1, 1, 0], [-1, -1, -2], [-1, -2, -1]], "nearest_image_Å": 14.4}, "run_times": ["r²SCAN relaxation in VASP, with core levels and a triplet's single point, 2 runs (160 to 161 atoms): 1,298 to 2,293 s each on 16 vCPUs (AMD EPYC, Intel Xeon).", "r²SCAN relaxation of the perfect cell in VASP, with core levels and Bader charges (160 atoms): 545 s on 16 vCPUs (AMD EPYC).", "r²SCAN single point in VASP, and its Bader charges in critic2, 3 runs (160 to 161 atoms): 526 to 965 s each on 16 vCPUs (AMD EPYC).", "r²SCAN single points without a core hole and with each, in VASP, from a semilocal warm-up, 4 runs (160 to 161 atoms): 1,473 to 5,791 s each on 16 vCPUs (AMD EPYC, Intel Xeon).", "r²SCAN single points without a core hole and with each, in VASP, from a semilocal warm-up (160 atoms): 2,080 s on 32 vCPUs (Intel Xeon).", "HSE06 single point without a core hole, in VASP, from a semilocal warm-up, 2 runs (160 to 161 atoms): 1,614 to 2,382 s each on 16 vCPUs (AMD EPYC, Intel Xeon).", "HSE06 single point with a core hole, in VASP, from a semilocal warm-up, 5 runs (160 to 161 atoms): 1,408 to 2,764 s each on 16 vCPUs (AMD EPYC, Intel Xeon).", "PBEsol single points without a core hole and with each, in VASP, from a semilocal warm-up, 3 runs (160 to 161 atoms): 446 to 1,126 s each on 16 vCPUs (AMD EPYC).", "PBEsol single point without a core hole, in VASP, from a semilocal warm-up (160 atoms): 215 s on 16 vCPUs (AMD EPYC)."]}